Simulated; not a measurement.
{"formula": "Cs4SnBr6", "space_group": "R-3c", "property": "spin–orbit splittings at the band edges", "method": {"name": "r²SCAN with spin–orbit coupling", "program": "dft", "known_error": "In our tests on 11 semiconductors with no atom heavier than tellurium, r²SCAN's split-off energies were typically 5% under the measured ones (in Carrier and Wei, arXiv:cond-mat/0403409), while its gaps are usually too narrow, and its spin splittings have had only one test against measurement (Sakano et al., arXiv:1205.3005)."}, "notes": ["The bands, and so the gap, were made self-consistent with spin–orbit coupling, with no atom moved.", "The crystal has an inversion, which with time reversal keeps every level twofold, so no band's spins are split.", "Coordinates of k are in the reciprocal axes of the conventional cell.", "The remaining notes are on the crystal's structure and ground state.", "The gap of a halide in r²SCAN+rVV10 is typically 25 to 35% too narrow, by our tests."], "values": {"r²SCAN_gap_without_the_coupling_eV": 3.6, "r²SCAN_gap_with_the_coupling_eV": 3.52, "valence_top_at": "near k = (0, 0, 1.37)", "conduction_bottom_at": "Γ", "valence_spin_splitting_meV": 0, "valence_spin_splitting_coefficient_α_eV_Å": 0, "conduction_spin_splitting_meV": 0, "conduction_spin_splitting_coefficient_α_eV_Å": 0}, "structure": {"cell": {"a": 13.548, "c": 17.217}, "sites": [["Cs", "6a", 0, 0, 0.25], ["Cs", "18e", 0.3761, 0, 0.25], ["Sn", "6b", 0, 0, 0], ["Br", "36f", 0.0288, 0.193, 0.3992]], "relaxed_in": "r²SCAN+rVV10", "starting_structure": "a calculated one from the Materials Cloud three-dimensional crystals database, as copied in the data set Massive Atomic Diversity"}, "ground_state": {"method": "r²SCAN+rVV10", "program": "dft", "energy_above_hull_meV_per_atom": 0, "magnetic_order": "none"}, "notes_on_the_results": {"notes": ["Without the coupling, neither edge is a threefold level that lies clear of the other bands, so no split-off energy is given."]}, "run_times": {"this_property": ["r²SCAN single point, 2 runs (22 atoms): 16 s (3×3×3 k-mesh) and 26 s (54 k-points) on 4 vCPUs (AMD EPYC).", "r²SCAN single point with band energies, 2 runs (22 atoms, 3×3×3 k-mesh): 9 s (bands at 6 k-points) and 12 s (bands at 24 k-points) on 16 vCPUs (AMD EPYC).", "r²SCAN+SOC single point with band energies (22 atoms, 3×3×3 k-mesh, with a search for the band edges over many further k-points): 30 s on 16 vCPUs (AMD EPYC).", "Together these used 16 vCPU-minutes."]}}